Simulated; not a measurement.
{"formula": "InGaO2", "space_group": "R-3m", "property": "lattice thermal conductivity", "of": {"temperature_K": 300}, "method": {"name": "the phonons' Boltzmann equation with three-phonon, four-phonon and isotope scattering but none by electrons, and wave-like tunnelling between branches, on forces from r²SCAN", "program": "The DFT code, phono3py 4.13 and FourPhonon 1.3, with our own scripts for the force constants", "known_error": "In our test of r²SCAN near 300 K on 44 crystals that are bonded in three dimensions, it lay typically 13% above single crystals' measured values and 50% above polycrystals', and one in ten was off by a factor of 2. None of those was a metal or a magnet, or held hydrogen."}, "notes": ["The crystal is taken as perfectly ordered, and any mixing of its elements on one kind of site, as in a solid solution, would usually lower the conductivity, and greatly if their masses differ widely.", "The conductivity is a mean over directions, for the perfect lattice as it is at 0 K, whether or not that survives to this temperature.", "The force constants were fitted to the forces in 108 randomly displaced supercells, without the long-range forces of Born charges, which need a gap.", "In r²SCAN the crystal has no gap, or one of under 0.1 eV. Heat that electrons carry, which is most of a good metal's, is left out, and so is their scattering of phonons. In our test, InAs, InSb and black phosphorus, whose calculated gaps are under 0.1 eV, came within 13% of their measured conductivities. Cu, TiC and θ-TaN came within 15% of the lattice's part in published calculations that have that scattering, but W was 4 times as high. Al was about 2 to 3.5 times as high as published even without it. TiN, HfN, TaC and NbC, which were checked for their high values, were 4 to 9 times as high as published lattice parts.", "The strongest bonds set the cubic forces' share, which says little of a loosely held atom.", "The carriers' medians are weighted by the heat that each mode carries, and that of the free path needn't be the product of the other two. These medians follow whichever modes still carry the heat, so more scattering can raise them.", "Branches are counted from the lowest at each wavevector.", "The phonons' mesh has 3,969 wavevectors, and a listed mode's share of the heat is that of all its equivalent wavevectors together. The modes nearest Γ also stand for the longer waves that the mesh misses, so their shares, and those of the lowest frequencies, depend on the mesh.", "Tunnelling between branches is in the conductivity, and is left out of the shares of the heat and of the medians.", "The grains' walls are taken to scatter every phonon. The values by axis within one grain have the bulk crystal's tunnelling.", "The heat capacity and the diffusivity too are the vibrations' alone.", "The supercells' electrons are smeared by 0.2 eV, which weakens any anomaly that comes from the Fermi surface.", "Wavevectors q are in the reciprocal axes of the conventional cell."], "caution": "The crystal's structure or ground state is in some doubt; see the notes after the results.", "structure": {"cell": {"a": 2.988, "c": 19.594}, "sites": [["In", "3a", 0, 0, 0], ["Ga", "3b", 0, 0, 0.5], ["O", "6c", 0, 0, 0.1151]], "relaxed_in": "r²SCAN", "starting_structure": "a calculated one from the Alexandria database"}, "values": {"conductivity_W_per_m_K": 19, "conductivity_by_axis_W_per_m_K": {"a": 21, "b": 21, "c": 13}, "isotopically_pure_conductivity_W_per_m_K": 19, "conductivity_in_100_nm_grains_W_per_m_K": 11, "conductivity_by_axis_within_one_100_nm_grain_W_per_m_K": {"a": 14, "b": 14, "c": 6.0}, "frequency_below_which_heat_is_carried_in_100_nm_grains_cm-1": {"50%": 114, "90%": 281}, "percent_of_heat_by_the_lowest_three_branches_in_100_nm_grains": 49, "lattice_thermal_diffusivity_mm2_per_s": 7.0, "isochoric_heat_capacity_MJ_per_m3_K": 2.66, "heat_carriers": {"median_free_path_nm": 40, "median_speed_km_per_s": 3.2, "median_lifetime_ps": 11, "percent_of_heat_capacity_that_carries_half_the_heat": 2.1}, "frequency_below_which_heat_is_carried_cm-1": {"50%": 88, "90%": 230}, "percent_of_heat_by_frequency_cm-1": {"0 to 50": 33, "50 to 100": 23, "100 to 150": 24, "150 to 200": 8, "200 to 250": 4, "250 to 300": 3, "300 to 350": 1, "over 350": 4}, "percent_of_heat_by_branch": {"1": 18, "2": 25, "3": 18, "4": 11, "5": 17, "6": 6, "7 to 12": 4}, "modes_that_carry_the_most_heat": [{"branch": 1, "at": "q = (1/21, 0, 0)", "equivalent_wavevectors": 6, "frequency_cm-1": 17, "speed_km_per_s": 2.7, "lifetime_ps": 610, "percent_of_heat": 5.6}, {"branch": 3, "at": "q = (1/21, 0, 0)", "equivalent_wavevectors": 6, "frequency_cm-1": 36, "speed_km_per_s": 5.4, "lifetime_ps": 81, "percent_of_heat": 3.0}, {"branch": 2, "at": "q = (0, 0, 1/3)", "equivalent_wavevectors": 2, "frequency_cm-1": 15, "speed_km_per_s": 2.5, "lifetime_ps": 720, "percent_of_heat": 1.9}, {"branch": 1, "at": "q = (0, 0, 1/3)", "equivalent_wavevectors": 2, "frequency_cm-1": 15, "speed_km_per_s": 2.5, "lifetime_ps": 720, "percent_of_heat": 1.9}, {"branch": 3, "at": "q = (1/21, 0, 1/3)", "equivalent_wavevectors": 6, "frequency_cm-1": 47, "speed_km_per_s": 5.4, "lifetime_ps": 47, "percent_of_heat": 1.5}, {"branch": 1, "at": "q = (0, 1/21, 1/3)", "equivalent_wavevectors": 6, "frequency_cm-1": 26, "speed_km_per_s": 2.9, "lifetime_ps": 160, "percent_of_heat": 1.5}, {"branch": 2, "at": "q = (1/21, 0, 0)", "equivalent_wavevectors": 6, "frequency_cm-1": 21, "speed_km_per_s": 3.3, "lifetime_ps": 100, "percent_of_heat": 1.4}, {"branch": 3, "at": "q = (0, 1/21, 1/3)", "equivalent_wavevectors": 6, "frequency_cm-1": 46, "speed_km_per_s": 5.6, "lifetime_ps": 39, "percent_of_heat": 1.3}], "heat_capacity_weighted_anharmonic_linewidth_percent_of_frequency": 1.7, "cubic_forces_at_classical_thermal_displacements_percent_of_harmonic": 16, "four_phonon_percent_of_heat_carrying_phonons_scattering": 7, "tunnelling_percent_of_conductivity": 1}, "ground_state": {"method": "r²SCAN", "program": "dft", "energy_above_hull_meV_per_atom": 49, "magnetic_order": "none"}, "notes_on_the_results": {"notes": ["The conductivity would be 10% higher without four-phonon scattering, and 4% lower in the relaxation-time approximation.", "Our own correction for the longest sound waves, which phono3py's mesh samples poorly, gives 9% of the conductivity.", "By the fitted force constants, the lowest optical mode at Γ is 65 cm⁻¹, moving the atoms mostly perpendicular to c, with 47% of its kinetic energy on In, 39% on Ga and 14% on O; and the lowest mode of the waves that double the cell, at q = (0, 0, 3/2), is 45 cm⁻¹, moving the atoms mostly perpendicular to c, with 100% of its kinetic energy on In.", "A separate calculation of its harmonic spectrum, by frozen waves, found no imaginary mode at its own wavevectors.", "The remaining notes are on the crystal's structure and ground state.", "The ground state's bands, in r²SCAN, touch or overlap only slightly, and that functional can close a real gap."]}, "run_times": {"this_property": ["Drawing of randomly displaced supercells: 1 s on 4 vCPUs (AMD EPYC).", "r²SCAN single point, 100 runs: from 7 s (20 atoms, 72 k-points) to 37 s (32 atoms, 120 k-points) on 16 vCPUs (AMD EPYC), summing to 24 min.", "r²SCAN single point, 12 runs (16 atoms): from 19 s to 31 s (both of those: 80 k-points) on 4 vCPUs (AMD EPYC), summing to 5.1 min.", "phono3py and FourPhonon, phonon Boltzmann transport with three-phonon scattering and randomly sampled four-phonon processes, after a fit of force constants to given forces (4 atoms, 3,969 three-phonon q-points): 3.9 min on 16 vCPUs (Intel Xeon).", "Together these used 7.7 vCPU-hours."]}}